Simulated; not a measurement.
{"formula": "Ta2RuPd6", "space_group": "C2/m", "property": "orbital make-up of the electronic states", "method": {"name": "r²SCAN, with Löwdin's projections of the states", "program": "our DFT code", "known_error": "In our tests on 61 crystals, our DFT code and VASP agreed within 0.05 eV on a centre and 1 point on a share nine times in ten, but another choice of orbitals often changes a share by 10 to 60% of itself, and typically moves a centre by 0.1 eV, or by 0.3 for an early metal's d and 0.7 for a metal's p."}, "notes": ["Our DFT code projects the states on free atoms' orbitals, made orthogonal by Löwdin's method, and our own script averages over energy, so counts and shares are approximate.", "A shell's centre is the mean energy of the middle 80% of its filled states, over all its element's atoms, and its marks are the means around their 10% and 90% points. Its count includes its share of the bonds, so a formally empty shell has one too.", "Energies are from the Fermi level, and states are counted down to −12 eV, or −17 for Ta 5d. A shell may have gaps between its marks, so its centre is a mean and needn't be a level. Weight in a distant band can pull a mark far out, and the centre too.", "Densities of states are of both spins, and are converged to about 5%, except beside narrow peaks and in dips. Those at the Fermi level are averaged over about 0.1 eV, so beside a steep edge they take in its tail.", "The rest of the states lies in shells that aren't named, such as most elements' outer s, or in no orbital, as between the atoms. Most metals' empty p shells aren't projected on, so their neighbours' counts and shares take in part of that weight.", "These states are calculated without spin–orbit coupling, which would split Ta 5d."], "values": {"filled_shells": {"Ta 5d": {"electrons_per_atom": 3.7, "centre_eV": -3.25, "lower_mark_eV": -5.5, "upper_mark_eV": -0.6}, "Ru 4d": {"electrons_per_atom": 7.4, "centre_eV": -2.66, "lower_mark_eV": -5.3, "upper_mark_eV": -0.6}, "Pd 4d": {"electrons_per_atom": 9.2, "centre_eV": -3.36, "lower_mark_eV": -5.3, "upper_mark_eV": -1.3}}, "states_at_the_fermi_level_per_eV_per_atom": 0.71, "mean_states_per_eV_per_atom_in_ranges_from_the_fermi_level": {"−1.5 to 0 eV": 0.85, "−0.3 to 0 eV": 0.71, "0 to 0.3 eV": 0.6, "0 to 1.5 eV": 0.6}, "shares_at_the_fermi_level_percent": {"Pd 4d": 34, "Ta 5d": 27, "Ru 4d": 19, "the rest": 20}, "states_at_the_fermi_level_per_eV_per_atom_of_its_element": {"Ta 5d": 0.86, "Ru 4d": 1.22, "Pd 4d": 0.37}}, "structure": {"cell": {"a": 12.021, "b": 3.834, "c": 6.258, "beta": 108.66}, "sites": [["Ta", "4i", 0.4429, 0, 0.6916], ["Ru", "2a", 0, 0, 0], ["Pd", "4i", 0.1054, 0, 0.6614], ["Pd", "4i", 0.2198, 0, 0.3352], ["Pd", "4i", 0.3343, 0, 0.0003]], "relaxed_in": "r²SCAN", "starting_structure": "a calculated one from the Alexandria database"}, "ground_state": {"method": "r²SCAN", "program": "our DFT code", "energy_above_hull_meV_per_atom": 73, "magnetic_order": "none"}, "notes_on_the_results": {"notes": ["Within 1.5 eV of the Fermi level the density of states, per eV and atom and averaged over about 0.1 eV, is highest (1.28) at the lower end of that range. Within 1.5 eV of the Fermi level it is lowest (0.42) at +0.40 eV."]}, "run_times": {"this_property": ["Our DFT code, r²SCAN single point with density of states (9 atoms, 600 k-points, 3,564-point k-mesh for the density of states): 44 s on 16 vCPUs (AMD EPYC)."]}}